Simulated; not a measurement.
{"formula": "Ti2RhGa", "space_group": "Cmmm", "property": "magnetic ground state among collinear orders", "method": {"name": "r²SCAN", "program": "dft", "known_error": "On metals with no moment on V to Ni or in an f shell in our tests, it told rightly whether a magnet has a net moment or is an antiferromagnet in 4 of 7, gave moments to 7 of 18 that have no magnetic order, and made weak magnets' moments several times too large. Its competing phases and elements may have used any of our builds. Put on one zero, their energies agreed within 0.13 meV per atom in nine of ten, but about one magnetic run in fifty ended in another state."}, "notes": ["The moments are spins alone, and a site's is that within a sphere whose radius is about 0.4 of its atom's shortest bond.", "r²SCAN can give a metal moments that are too large, or that the real one lacks, and can choose the wrong order."], "caution": "Some of these results are doubtful; see the notes after them.", "values": {"magnetic_order": "antiferromagnetic", "kind_of_order_is_decided_in_this_method": true, "net_moment_μB_per_formula_unit": 0.0, "site_moments_μB": {"Ti": [0.47, -0.47]}, "list_of_orders": [{"order": "the ground state's order (spins opposed in none of the Ti–Ti pairs at 2.77 Å, none at 2.87 Å and all at 3.81 Å)", "energy_meV_per_magnetic_atom": -8.1}, {"order": "parallel spins", "energy_meV_per_magnetic_atom": 0}, {"order": "spins opposed in all of the Ti–Ti pairs at 2.77 Å, none at 2.87 Å and none at 3.81 Å (0.3 μB on Ti)", "energy_meV_per_magnetic_atom": 6.0}, {"order": "spins opposed in none of the Ti–Ti pairs at 2.77 Å, all at 2.87 Å and all at 3.81 Å (0.3 μB on Ti)", "energy_meV_per_magnetic_atom": 9.8}]}, "structure": {"cell": {"a": 5.547, "b": 7.581, "c": 2.875}, "sites": [["Ti", "4e", 0.25, 0.25, 0], ["Rh", "2c", 0.5, 0, 0.5], ["Ga", "2d", 0, 0, 0.5]], "relaxed_in": "r²SCAN", "starting_structure": "a calculated one from the Open Quantum Materials Database"}, "ground_state": {"method": "r²SCAN", "program": "dft", "energy_above_hull_meV_per_atom": 69}, "notes_on_the_results": {"notes": ["By their coarse meshes of k-points, the list's energies can be several meV off.", "Spins are parallel out to 2.88 Å, and opposed in all of the Ti–Ti pairs at 3.79 Å and in none at 4.00 Å. The spins form alternating (010) layers, 3.8 Å apart.", "This is the lowest state found from ten collinear starts. The list's distances and energies, per Ti, are from rougher runs with fewer k-points, on the structure relaxed from parallel spins. With the two compared states relaxed and with the full k-points, this state lies 7.5 meV per Ti below parallel spins. The list leaves out further states, from +12.9 up."]}}